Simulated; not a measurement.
{"formula": "ZrAg2Zn9", "space_group": "R-3m", "property": "relaxed structure and formation energy", "method": {"name": "r²SCAN", "program": "dft", "known_error": "On alloys and other crystals with few anions or none in our tests, it missed measured formation enthalpies by 0.05 eV per atom and volumes by 1.5% on average. Its competing phases and elements may have used any of our builds. Put on one zero, their energies agreed within 0.13 meV per atom in nine of ten, but about one magnetic run in fifty ended in another state."}, "notes": ["A learned potential took the relaxation's first steps, and DFT finished it. No distortion of lower symmetry was looked for, except any that an order of spins or orbitals brings, so the crystal may be unstable against one.", "The hull is built from a list of measured and predicted phases of these elements, in the same method. Most of those were relaxed by a learned potential and then loosely by DFT, which in a few left the potential's cell as it was.", "In our tests the cohesive energies of 22 transition metals missed by 0.4 eV per atom on average, and a compound carries its elements' errors in proportion.", "The states at the Fermi level are averaged over about 0.1 eV.", "A label such as Zn1 counts that element's sites, in the structure's order.", "The formation energy is relative to ω-Zr (lower in r²SCAN than its usual form), fcc Ag and hcp Zn.", "Our list of phases has no other structure of this formula, so none was compared."], "structure": {"cell": {"a": 5.096, "c": 24.375}, "sites": [["Zr", "3a", 0, 0, 0], ["Ag", "6c", 0, 0, 0.1391], ["Zn", "3b", 0, 0, 0.5], ["Zn", "6c", 0, 0, 0.3334], ["Zn", "18h", 0.1644, 0.8356, 0.2486]], "relaxed_in": "r²SCAN", "before_relaxation": {"source": "a calculated one from the Alexandria database", "space_group": "R-3m", "cell": {"a": 5.16, "c": 24.717}, "sites": [["Zr", "3a", 0, 0, 0], ["Ag", "6c", 0, 0, 0.1392], ["Zn", "3b", 0, 0, 0.5], ["Zn", "6c", 0, 0, 0.3336], ["Zn", "18h", 0.1643, 0.8357, 0.2485]]}}, "values": {"formation_energy_eV_per_atom": -0.097, "energy_above_hull_meV_per_atom": 63, "cohesive_energy_eV_per_atom": 2.15, "band_gap_eV": 0.0, "states_at_fermi_level_per_eV_per_atom": 0.35, "unenhanced_sommerfeld_coefficient_mJ_per_K2_per_mol_of_atoms": 0.83, "density_g_per_cm3": 8.14, "volume_Å3_per_atom": 15.23, "magnetic_order": "none", "dimensions_of_bonding": 3, "is_polar": false, "nearest_neighbours_Å": {"Zn–Zn": 2.49, "Ag–Zn": 2.87, "Zr–Zn": 2.94}, "neighbours": {"Zr": "18 Zn (6 at 2.94 and 12 at 3.28 Å) and 2 Ag at 3.39 Å", "Ag": "12 Zn (6 at 2.87, 3 at 3.02 and 3 at 3.04 Å), 3 Ag at 3.23 Å and 1 Zr at 3.39 Å", "Zn1": "6 Zn at 2.49 Å and 6 Ag at 3.02 Å [icosahedron]", "Zn2": "9 Zn (3 at 2.53, 3 at 2.55 and 3 at 2.94 Å) and 3 Zr at 2.94 Å", "Zn3": "7 Zn at 2.49 to 2.58 Å, 3 Ag (2 at 2.87 and 1 at 3.04 Å) and 2 Zr at 3.28 Å [icosahedron]"}, "lowest_mixture_of_other_formulas": [{"formula": "Zr5Zn39", "space_group": "C2/m", "share_of_atoms": 0.733, "formation_energy_eV_per_atom": -0.203, "structure_is_from": "the Materials Project"}, {"formula": "Ag2Zn", "space_group": "P-62m", "share_of_atoms": 0.212, "formation_energy_eV_per_atom": -0.038, "structure_is_from": "Alexandria"}, {"formula": "Ag6Zn7", "space_group": "R-3m", "share_of_atoms": 0.054, "formation_energy_eV_per_atom": -0.052, "structure_is_from": "Alexandria"}], "energy_above_that_mixture_meV_per_atom": 63}, "notes_on_the_results": {"notes": ["Weak moments appear on a coarse mesh of k-points, but not on the finest."]}, "run_times": {"relaxation_and_ground_state": ["The learned potential PET-MAD, first guess at the structure, which DFT may not use (12 atoms): 9 s on 4 vCPUs (AMD EPYC).", "r²SCAN single point, 7 runs (12 atoms): from 6 s (49 k-points, spin-polarised) to 49 s (256 k-points, spin-polarised, light settings) on 4 vCPUs, summing to 2.7 min.", "r²SCAN single point, 9 runs (spin-polarised): from 10 s (24 atoms, 98 k-points, light settings) to 65 s (24 atoms, 256 k-points) on 16 vCPUs, summing to 6.1 min.", "r²SCAN relaxation, 2 runs (12 atoms, 242 k-points, spin-polarised, 5 steps): 17 to 23 s each on 16 vCPUs.", "r²SCAN single point with band energies (12 atoms, 256 k-points, bands at 150 k-points): 9 s on 16 vCPUs (AMD EPYC).", "Together these used 2.0 vCPU-hours."]}}